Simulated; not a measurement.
{"formula": "LaRhTeO6", "space_group": "P-31c", "property": "electric field gradients and quadrupole couplings", "method": {"name": "r²SCAN", "program": "dft", "known_error": "In our tests on 74 crystals, 83 quadrupole couplings of various elements lay typically 10% from the measured ones, and within 25% four times in five, though small ones can be far off."}, "notes": ["The gradients are for atoms at rest. Vzz is the tensor's principal value of largest size. A coupling is the size of eQVzz/h, for the isotope's tabulated quadrupole moment Q (Stone, IAEA, INDC(NDS)-0833, 2021).", "Spin–orbit coupling is left out, which can move the gradients at and beside Te. In our tests it moved some heavy elements' by next to nothing, and Bi's in Bi₂Se₃ by over half.", "The remaining notes are on the crystal's structure and ground state.", "In our tests on compounds of Rh, Ir, Pd, Pt or Au with oxygen or a halogen, the gap in r²SCAN was typically 30 to 50% narrower than HSE06's, which may itself be too wide."], "structure": {"cell": {"a": 5.238, "c": 10.396}, "sites": [["La", "2b", 0, 0, 0], ["Rh", "2c", "1/3", "2/3", 0.25], ["Te", "2d", "2/3", "1/3", 0.25], ["O", "12i", 0.0135, 0.3723, 0.6457]], "relaxed_in": "r²SCAN", "starting_structure": "a calculated one from the Alexandria database"}, "values": {"sites": {"La": {"Vzz_1e21_V_per_m2": -12.4, "asymmetry": 0.0, "Vzz_axis": "along c", "isotope": "139La", "quadrupole_coupling_size_MHz": 61.8, "highest_NQR_line_MHz": 13.3}, "Rh": {"Vzz_1e21_V_per_m2": -0.99, "asymmetry": 0.0}, "Te": {"Vzz_1e21_V_per_m2": 5.19, "asymmetry": 0.0}, "O": {"Vzz_1e21_V_per_m2": -10.5, "asymmetry": 0.8, "isotope": "17O", "quadrupole_coupling_size_MHz": 6.48, "highest_NQR_line_MHz": 1.77}}}, "ground_state": {"method": "r²SCAN", "program": "dft", "energy_above_hull_meV_per_atom": 0, "magnetic_order": "none"}, "run_times": {"this_property": ["r²SCAN single point with electric field gradients (18 atoms, 196 k-points): 18 s on 4 vCPUs (AMD EPYC)."]}}